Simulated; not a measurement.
{"formula": "N2S3O", "space_group": "Cc", "property": "refractive index and optical absorption", "method": {"name": "r²SCAN+rVV10 by independent particles, moved to HSE06's gap, without excitons, local fields, phonons or spin–orbit coupling", "program": "dft", "known_error": "In our tests on three crystals of molecules or rare-gas atoms the refractive index was 6 to 9% too high, partly because their relaxed cells are denser than the measured ones."}, "notes": ["Local fields, which are strong in a molecule or a molecular ion, would lower the index most along its bonds, and can halve the birefringence.", "The onsets rest on HSE06's gap, which is too narrow in such crystals, and leave out excitons, which lower a real edge and so take back much of that error, or reverse it. In our two tests, that gap lay 0.3 and 0.4 eV above the measured edge of absorption.", "Coordinates of k are in the reciprocal axes of the conventional cell.", "The remaining notes are on the crystal's structure and ground state.", "In a crystal of molecules, the gap in r²SCAN+rVV10 was typically 35 to 45% narrower than by G₀W₀ in our tests."], "values": {"refractive_index_at_long_wavelengths": 2.13, "electronic_permittivity": 4.52, "refractive_index_at_589_nm": 2.28, "refractive_index_at_589_nm_by_polarisation": {"at 56° from c": 1.89, "along b": 2.29, "at 29° from a": 2.62}, "birefringence_at_long_wavelengths": 0.544, "birefringence_at_589_nm": 0.728, "abbe_number": 7.3, "onset_of_direct_absorption_at_1_per_μm_eV": 3.15, "onset_above_band_gap_eV": 0.1, "onset_of_direct_absorption_at_10_per_μm_eV": 3.16, "direct_absorption_at_589_nm_per_μm": 0, "efficiency_of_an_ideal_solar_cell_0.5_μm_thick_by_direct_absorption_percent": 3.0}, "structure": {"cell": {"a": 7.597, "b": 9.022, "c": 7.106, "beta": 116.94}, "sites": [["N", "4a", 0, 0.1117, 0], ["N", "4a", 0.2435, 0.2828, 0.951], ["S", "4a", 0.1346, 0.4166, 0.014], ["S", "4a", 0.1475, 0.1223, 0.9026], ["S", "4a", 0.4761, 0.2468, 0.6272], ["O", "4a", 0.4749, 0.0199, 0.3193]], "relaxed_in": "r²SCAN+rVV10", "starting_structure": "a measured one from the Crystallography Open Database"}, "ground_state": {"method": "r²SCAN+rVV10", "program": "dft", "energy_above_hull_meV_per_atom": 386, "magnetic_order": "none"}, "notes_on_the_results": {"notes": ["Every transition is moved up by 0.73 eV, which makes the least direct gap 3.15 eV, as in HSE06. The band gap in HSE06 is 3.04 eV, and without phonons nothing is absorbed between the two.", "The transition across r²SCAN+rVV10's least direct gap, at a point near k = (0, 0.64, 0), is weak: its Kane energy 2|p|²/m is 0.51 eV, as a mean over polarisations. The first transition at that point whose mean Kane energy is 1 eV or more lies 2.58 eV higher. But absorption is strong just above that gap, so the transition across the least direct gap doesn't describe the edge.", "The polarisations' onsets lie close together: their spread, from where one reaches 1 per μm to where all do, is 0.01 eV.", "Up to 10 eV, the mean ε₂, smoothed by 0.1 eV, has peaks of 6.8 at 3.3 eV, 6.1 at 5.1 eV, 4.7 at 6.4 eV and 3.7 at 8.4 eV.", "Sunlight (AM1.5G) offers 1.6 mA/cm² above the band gap of 3.04 eV, of which a film 500 nm thick on a mirror, with no reflection at its front, absorbs 1.2 by direct transitions. With only the radiative loss of a perfect absorber with that gap, a film's efficiency would be 3.0%."]}, "run_times": {"this_property": ["HSE06 single point with band energies (12 atoms, 45 k-points, bands at 6 k-points): 17 s on 16 vCPUs (AMD EPYC).", "r²SCAN+rVV10 single point with independent-particle optics (12 atoms, 84 k-points, 78 bands, k·p interpolation between the k-points): 23 s on 16 vCPUs (Intel Xeon).", "r²SCAN+rVV10 single point with independent-particle optics (12 atoms, 84 k-points, 1 k-point for the optics, 19 empty bands): 66 s on 4 vCPUs (Intel Xeon).", "Together these used 15 vCPU-minutes."]}}